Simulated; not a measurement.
{"formula": "SrLa2Zn6", "space_group": "P6/mmm", "property": "phonon spectrum", "method": {"name": "harmonic phonons by finite displacements in r²SCAN", "program": "Our DFT code for the forces and phonopy 4.13 for the interpolation, with our own scripts for the force constants and sums", "known_error": "In our tests of r²SCAN, 11 of 136 crystals with a measured structure had an imaginary mode, and in 7 crystals whose lowest mode was at 20i to 73i cm⁻¹, VASP's lay within 9 cm⁻¹ of it."}, "notes": ["The force constants are from frozen waves at 6 distinct wavevectors, on a superlattice that is at least 15 Å across.", "The electrons are smeared by 0.15 eV, which weakens any anomaly that comes from the Fermi surface.", "The zone's boundary is listed only where a wave doubles the cell.", "In a metal an imaginary mode can depend on the functional: in our test on a compound without moments, one of about 70i cm⁻¹ in r²SCAN was a real 75 in PBEsol.", "The k-points can move a metal's low modes far: in our tests a denser mesh raised one by half in one metal, and made a large imaginary one real in another.", "The dispersion's lines are in the reciprocal axes of the conventional cell, and run from Γ up to the wave that doubles the primitive cell. A point with * is interpolated, which is least sure for the lowest branches, and can make a real mode imaginary.", "A negative frequency is an imaginary one."], "caution": "Some of these results are doubtful; see the notes after them.", "values": {"has_imaginary_modes": true, "most_imaginary_frequency_cm-1": -51, "most_imaginary_at": "L", "highest_frequency_cm-1": 181, "optical_frequencies_at_gamma_cm-1": [55, 68, 68, 74, 74, 82, 102, 102, 103, 103, 112, 112, 116, 121, 127, 130, 138, 138, 147, 147, 159, 159, 160, 160], "frequencies_at_zone_boundary_cm-1": {"L": [-51, -28, -11, 68, 71, 74, 74, 76, 78, 82, 88, 93, 95, 100, 100, 107, 119, 120, 124, 127, 133, 152, 155, 158, 162, 166, 171], "A": [-16, -16, 17, 17, 67, 71, 75, 75, 77, 86, 86, 91, 92, 92, 114, 117, 117, 117, 121, 130, 130, 132, 132, 164, 164, 173, 181], "M": [40, 42, 42, 49, 59, 71, 77, 88, 92, 96, 103, 107, 108, 112, 113, 114, 116, 118, 121, 124, 136, 141, 150, 162, 164, 164, 174]}, "dispersion_cm-1": {"(ζ, 0, 0)": {"ζ = 0": [0, 0, 0, 55, 68, 68, 74, 74, 82, 102, 102, 103, 103, 112, 112, 116, 121, 127, 130, 138, 138, 147, 147, 159, 159, 160, 160], "ζ = 1/4*": [19, 25, 47, 55, 59, 63, 76, 83, 84, 97, 101, 108, 109, 110, 114, 116, 119, 124, 126, 127, 136, 142, 149, 159, 162, 164, 169], "ζ = 1/2": [40, 42, 42, 49, 59, 71, 77, 88, 92, 96, 103, 107, 108, 112, 113, 114, 116, 118, 121, 124, 136, 141, 150, 162, 164, 164, 174]}, "(ζ, ζ, 0)": {"ζ = 0": [0, 0, 0, 55, 68, 68, 74, 74, 82, 102, 102, 103, 103, 112, 112, 116, 121, 127, 130, 138, 138, 147, 147, 159, 159, 160, 160], "ζ = 1/3*": [46, 46, 46, 53, 53, 59, 84, 89, 89, 104, 104, 104, 111, 113, 113, 115, 115, 117, 121, 121, 123, 152, 152, 155, 160, 172, 172], "ζ = 1/2": [40, 42, 42, 49, 59, 71, 77, 88, 92, 96, 103, 107, 108, 112, 113, 114, 116, 118, 121, 124, 136, 141, 150, 162, 164, 164, 174]}, "(0, 0, ζ)": {"ζ = 0": [0, 0, 0, 55, 68, 68, 74, 74, 82, 102, 102, 103, 103, 112, 112, 116, 121, 127, 130, 138, 138, 147, 147, 159, 159, 160, 160], "ζ = 1/4": [34, 34, 52, 58, 66, 66, 70, 70, 76, 97, 97, 98, 100, 100, 113, 113, 115, 117, 121, 135, 135, 142, 142, 160, 160, 167, 172], "ζ = 1/2": [-16, -16, 17, 17, 67, 71, 75, 75, 77, 86, 86, 91, 92, 92, 114, 117, 117, 117, 121, 130, 130, 132, 132, 164, 164, 173, 181]}}, "density_of_states": {"bin_width_cm-1": 10, "percent_of_modes": [0, 1, 1, 3, 3, 4, 7, 7, 6, 7, 12, 13, 7, 4, 4, 6, 9, 2, 0], "percent_imaginary": 1.8}, "mean_frequency_cm-1": null, "zero_point_energy_meV_per_atom": null, "vibrational_entropy_J_per_K_mol_atoms": null, "isochoric_heat_capacity_J_per_K_mol_atoms": null}, "structure": {"cell": {"a": 7.945, "c": 3.838}, "sites": [["Sr", "1a", 0, 0, 0], ["La", "2c", "1/3", "2/3", 0], ["Zn", "6k", 0.3337, 0, 0.5]], "relaxed_in": "r²SCAN", "starting_structure": "a calculated one from the Alexandria database"}, "ground_state": {"method": "r²SCAN", "program": "our DFT code", "energy_above_hull_meV_per_atom": 28, "magnetic_order": "none"}, "notes_on_the_results": {"notes": ["The imaginary modes weren't calculated again with more k-points, although too few can make one where the bands are steep.", "There are imaginary modes at 2 of the 6 wavevectors that were calculated. The lowest calculated mode is 51i cm⁻¹ at L. It has 84% of its kinetic energy on Zn and 10% on La, and moves the atoms mostly along c. Zn moves furthest. So the crystal, as calculated, would distort at 0 K, unless zero-point motion prevents it. Heat can make such a structure stable, which harmonic phonons can't show.", "The sums over the modes don't count as values, since they need every mode to be real. With every imaginary mode, which is 1.8% of all, taken as a real one of the same size, the sums over the zone give a mean frequency of 105 cm⁻¹, a zero-point energy of 19.5 meV per atom, and at 298 K an entropy of 44.6 and a heat capacity of 24.3 J/(K·mol of atoms)."]}, "run_times": {"this_property": ["Our DFT code, r²SCAN single point (9 atoms, 768 k-points): 57 s on 4 vCPUs (Intel Xeon).", "Our DFT code, r²SCAN single point, 25 runs: from 52 s (9 atoms, 768 k-points) to 10 min (36 atoms, 192 k-points) on 16 vCPUs, summing to 98 min.", "phonopy, phonon spectrum and thermal properties from given force constants (9 atoms): 2 s on 4 vCPUs (AMD EPYC).", "phonopy, phonon density of states from given force constants (9 atoms): 2 s on 4 vCPUs (AMD EPYC).", "phonopy, phonon dispersion from given force constants (9 atoms): 1 s on 4 vCPUs (AMD EPYC).", "Together these used 26 vCPU-hours."]}}